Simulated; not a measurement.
{"case": "N in place of Ge or Si at the interface of PtSi(110) on Si₀.₅Ge₀.₅(111)", "method": "The results below are calculated by density functional theory, and not measured. Each follows the name of its functional. The learned potential PET-MAD relaxed 371 starting structures. From its lowest, undistorted sites and displacements of the best, r²SCAN in our DFT code (PAW, 500 eV, Gaussian smearing of 0.1 eV) relaxed 35 to 0.02 eV/Å on a shifted 3×2 k-mesh, and gave the listed sites' values on 6×4. The slab has a dipole correction. Its two ends are held, at the distance that PET-MAD's relaxation or else the clean cell gave, unless r²SCAN's stress across it was over 0.3 GPa and so reset that. HSE06, also in our DFT code, ran on the whole cell at r²SCAN's structures. Its value is its difference from r²SCAN on 2×1, added to r²SCAN's. Taking that on 2×1 with another shift instead moves the energies and shifts that are given by up to 0.12 eV. Band edges are the bulk crystal's in the same functional, placed in the cell by the potential at its atoms. A site has spin only where a moment is given. Nothing has spin–orbit coupling.", "check_against_measurements": "This method failed its check against measurements: r²SCAN missed 14 segregation and partition energies at silicides and germanides by 0.46 eV (root mean square), against 0.28 eV for guessing zero, though nearly all of those rest on one study each and about half weren't at equilibrium. Its shifts at the lowest site missed 22 measured changes in the effective barrier, mostly at unknown densities of dopant, by 0.26 eV, against 0.29 eV for guessing no change, and had the right sign for only 11 of the 15 that were 0.1 eV or more. No measurement tested the segregation energy from the semiconductor's interior, which site is lowest, the barriers themselves, or any value in HSE06 or at the lower density.", "numerical_checks": "In 24 cases at contacts, r²SCAN single points in VASP came within 0.08 eV of our DFT code's for one segregation energy each and any shift, and a finer k-mesh moved those by up to 0.04 eV. A longer search found no lower site for that energy but for a form of Se in Si that only a dense sheet can take. A slab thinner by a fifth moved four dopants' energies at one contact by up to 0.07 eV from the semiconductor's interior and 0.13 eV from the metal's.", "limits": "This is one ordered interface at 0 K, with one dopant atom in each cell. It has no steps, dislocations, vacancies, clusters or second phases, which can dominate a real sample, and nothing tests whether so much of the dopant would dissolve.", "interface": "Calculated figures here are r²SCAN's, unless another method is named. PtSi (MnP type, space group Pnma, with a = 5.61, b = 3.61 and c = 5.95 Å before straining) is laid with its (110) face on Si₀.₅Ge₀.₅(111), and its [0 0 1] direction along the semiconductor's [0 1 −1]. The semiconductor has r²SCAN's own lattice, and the contact is strained to fit it, by −1.0% along that direction and +1.8% across it. This orientation was picked because it fits a small cell, and needn't be the one in which a real film grows. The SiGe is an ordered stand-in for the random alloy, in which every atom has two Si and two Ge neighbours. The Si₀.₅Ge₀.₅ ends in a plane of 3 Ge and 3 Si. The next plane has 3 Si, and the one over it 2 Pt and 1 Si. At the interface, 3 Si lie off the contact's own sites, and are counted with it. The bonds from the semiconductor to the contact, up to 1.2 times the sum of the covalent radii, are 2 Ge–Si of 2.42 to 2.43 Å, 2 Si–Si of 2.32 to 2.33 Å, 1 Si–Pt of 2.40 Å and 1 Ge–Pt of 2.54 Å. The slab has 30 Å of the semiconductor under 16 Å of the contact. The contact's far face is held on the strained crystal's sites, and is bare. Hydrogen closes every bond of the semiconductor's far face. In r²SCAN the Fermi level lies in or close to the valence band, so carriers bend the bands, by 0.10 eV between a depth of 8 Å and where the barrier is read. The learned potential PET-MAD searched over where each crystal ends and how the two lie, with single atoms of Pt and Si added or removed, and r²SCAN relaxed 10 of its lowest structures. The lowest of those was taken. Short anneals with that potential then found no lower arrangement of the same atoms. The search may have missed a lower structure, and kept only abrupt ones, so any mixing or further reaction of the two crystals is left out. The structure wasn't compared with a measured one.", "definitions": "The segregation energy is that of the cell with N on the lowest site found at the interface, less that with it on the lowest found in one side's interior, both in place of Ge or Si. It is negative where the dopant prefers the interface, which reaches from about 4.7 Å under the boundary to 3.7 Å over it. The boundary is the height at which Si₀.₅Ge₀.₅, below, meets PtSi. The energies in sites count from that lowest site at the interface. Every cell is neutral and has one dopant, so in an interior too the dopants form a sheet. Its carriers can pass to the other side, 1 to 2 nm away, so that reference isn't a bulk crystal's at a set Fermi level. The shift is the doped cell's barrier for electrons less the clean cell's, from the electrostatic potential at the deep atoms of each side, so that it includes any band bending in the first 1 to 2 nm. The barrier for holes changes by as much the other way. A barrier lies between the Fermi level and a band edge of bulk Si₀.₅Ge₀.₅, and is negative where the Fermi level is in that band. N was also tried in place of Pt or as an interstitial, with DFT only where the potential put that near the lowest. Sites that replace different atoms are compared at the chemical potentials that the crystals Si, Ge and PtSi set.", "warnings": ["HSE06 had a coarse k-mesh here, on which other contacts' shifts were up to about 0.1 eV off.", "There is no value at a lower density, so how far the results are from a lone dopant's is untested.", "Some of these results are doubtful; see the notes after them."], "dopant_density_in_1e14_per_cm2": 1.25, "segregation_energy_eV": {"from the interior of Si₀.₅Ge₀.₅": {"r2SCAN": -2.5, "HSE06": -2.49}, "from the interior of PtSi": {"r2SCAN": -3.68, "HSE06": -3.88}}, "electron_barrier_shift_eV": {"r2SCAN": -0.02, "HSE06": -0.02}, "lowest_site_at_the_interface": {"relaxed_in": "r2SCAN", "place": "the first atomic layer of PtSi", "sort": "in place of Si", "height_over_the_boundary_A": 0.8, "neighbours": "3 Si at 1.78 to 1.83 Å", "replaces_atom": 143, "moved_off_that_site_A": 0.6}, "partition_energy_eV": {"inside PtSi less inside Si₀.₅Ge₀.₅": {"r2SCAN": 1.18, "HSE06": 1.39}}, "barriers_eV": {"r2SCAN": {"clean": {"for electrons": 0.67, "for holes": -0.08}, "doped": {"for electrons": 0.65, "for holes": -0.06}}, "HSE06": {"clean": {"for electrons": 0.99, "for holes": -0.07}, "doped": {"for electrons": 0.97, "for holes": -0.05}}}, "over_all_sorts_of_site_in_r2SCAN": {"lowest_sort": {"at the interface": "as an interstitial", "inside Si₀.₅Ge₀.₅": "as an interstitial", "inside PtSi": "in place of Pt"}, "segregation_energy_eV": {"from the interior of Si₀.₅Ge₀.₅": -2.92, "from the interior of PtSi": -1.5}, "electron_barrier_shift_eV": -0.01}, "sites": [{"relaxed_in": "r2SCAN", "place": "the interior of Si₀.₅Ge₀.₅", "sort": "as an interstitial", "height_over_the_boundary_A": -15.9, "neighbours": "2 Si at 1.63 to 1.64 Å", "moment_muB": {"r2SCAN": 0.6}, "counts_as_the_interface": false, "energy_eV": {"r2SCAN": 1.95}}, {"relaxed_in": "r2SCAN", "place": "the interior of Si₀.₅Ge₀.₅", "sort": "in place of Ge", "height_over_the_boundary_A": -14.8, "neighbours": "2 Si at 1.83 Å and 1 Ge at 2.03 Å", "replaces_atom": 53, "moved_off_that_site_A": 0.5, "moment_muB": {"r2SCAN": 0.8}, "counts_as_the_interface": false, "energy_eV": {"r2SCAN": 2.5, "HSE06": 2.49}, "raises_the_upper_ends_levels_against_the_lowers_by_eV": {"r2SCAN": 0.24}}, {"relaxed_in": "r2SCAN", "place": "the sixth atomic layer of Si₀.₅Ge₀.₅", "sort": "in place of Ge", "height_over_the_boundary_A": -8.4, "neighbours": "2 Si at 1.83 to 1.84 Å and 1 Ge at 2.03 Å", "replaces_atom": 61, "moved_off_that_site_A": 0.5, "moment_muB": {"r2SCAN": 0.5}, "counts_as_the_interface": false, "energy_eV": {"r2SCAN": 2.36}, "raises_the_upper_ends_levels_against_the_lowers_by_eV": {"r2SCAN": 0.26}}, {"relaxed_in": "r2SCAN", "place": "the third atomic layer of Si₀.₅Ge₀.₅", "sort": "in place of Ge", "height_over_the_boundary_A": -4.5, "neighbours": "2 Si at 1.82 Å and 1 Ge at 2.02 Å", "replaces_atom": 112, "moved_off_that_site_A": 0.4, "counts_as_the_interface": true, "energy_eV": {"r2SCAN": 1.82, "HSE06": 1.77}, "electron_barrier_shift_eV": {"r2SCAN": -0.29, "HSE06": -0.5}}, {"relaxed_in": "r2SCAN", "place": "the first atomic layer of Si₀.₅Ge₀.₅", "sort": "in place of Si", "height_over_the_boundary_A": -1.1, "neighbours": "2 Si at 1.78 Å and 1 Ge at 2.03 Å", "replaces_atom": 118, "moved_off_that_site_A": 0.7, "counts_as_the_interface": true, "energy_eV": {"r2SCAN": 1.54}, "electron_barrier_shift_eV": {"r2SCAN": -0.27}}, {"relaxed_in": "r2SCAN", "place": "the first atomic layer of PtSi", "sort": "in place of Si", "height_over_the_boundary_A": 0.6, "neighbours": "3 Si at 1.80 to 1.84 Å", "replaces_atom": 131, "moved_off_that_site_A": 0.6, "counts_as_the_interface": true, "energy_eV": {"r2SCAN": 0.47}, "electron_barrier_shift_eV": {"r2SCAN": -0.01}}, {"relaxed_in": "r2SCAN", "place": "the first atomic layer of PtSi", "sort": "in place of Si", "height_over_the_boundary_A": 0.8, "neighbours": "3 Si at 1.78 to 1.83 Å", "replaces_atom": 143, "moved_off_that_site_A": 0.6, "counts_as_the_interface": true, "energy_eV": {"r2SCAN": 0.0, "HSE06": 0.0}, "electron_barrier_shift_eV": {"r2SCAN": -0.02, "HSE06": -0.02}}, {"relaxed_in": "r2SCAN", "place": "the first atomic layer of PtSi", "sort": "in place of Si", "height_over_the_boundary_A": 1.0, "neighbours": "4 Si at 1.93 to 2.03 Å", "replaces_atom": 143, "counts_as_the_interface": true, "energy_eV": {"r2SCAN": 0.19}, "electron_barrier_shift_eV": {"r2SCAN": -0.02}}, {"relaxed_in": "r2SCAN", "place": "the second atomic layer of PtSi", "sort": "in place of Si", "height_over_the_boundary_A": 1.0, "neighbours": "2 Si at 1.74 to 1.78 Å and 1 Ge at 1.93 Å", "replaces_atom": 129, "moved_off_that_site_A": 1.0, "largest_move_of_another_atom_A": 0.7, "counts_as_the_interface": true, "energy_eV": {"r2SCAN": 0.36}, "electron_barrier_shift_eV": {"r2SCAN": -0.03}}, {"relaxed_in": "r2SCAN", "place": "the interface", "sort": "as an interstitial", "height_over_the_boundary_A": 1.2, "neighbours": "3 Si at 1.72 to 1.77 Å", "largest_move_of_another_atom_A": 0.8, "counts_as_the_interface": true, "energy_eV": {"r2SCAN": -0.97, "HSE06": -1.03}, "electron_barrier_shift_eV": {"r2SCAN": -0.01, "HSE06": -0.01}}, {"relaxed_in": "r2SCAN", "place": "the interior of PtSi", "sort": "in place of Pt", "height_over_the_boundary_A": 7.4, "neighbours": "3 Si at 1.73 to 1.74 Å", "replaces_atom": 186, "moved_off_that_site_A": 1.2, "counts_as_the_interface": false, "energy_eV": {"r2SCAN": 0.52}}, {"relaxed_in": "r2SCAN", "place": "the interior of PtSi", "sort": "in place of Si", "height_over_the_boundary_A": 8.1, "neighbours": "2 Si at 1.73 to 1.77 Å and 1 Pt at 2.11 Å", "replaces_atom": 188, "moved_off_that_site_A": 1.3, "largest_move_of_another_atom_A": 0.9, "counts_as_the_interface": false, "energy_eV": {"r2SCAN": 3.77}}, {"relaxed_in": "r2SCAN", "place": "the interior of PtSi", "sort": "in place of Pt", "height_over_the_boundary_A": 9.0, "neighbours": "3 Si at 1.72 to 1.74 Å", "replaces_atom": 161, "moved_off_that_site_A": 1.3, "counts_as_the_interface": false, "energy_eV": {"r2SCAN": 0.64}}, {"relaxed_in": "r2SCAN", "place": "the interior of PtSi", "sort": "in place of Si", "height_over_the_boundary_A": 9.3, "neighbours": "2 Si at 1.72 to 1.77 Å and 2 Pt at 2.22 to 2.27 Å", "replaces_atom": 166, "moved_off_that_site_A": 1.4, "largest_move_of_another_atom_A": 0.7, "counts_as_the_interface": false, "energy_eV": {"r2SCAN": 3.68, "HSE06": 3.88}}], "change_in_an_electrons_potential_energy": {"about": "In r²SCAN, with the dopant on that lowest site: the median over the other atoms in slices of 4 Å, against the deep atoms of Si₀.₅Ge₀.₅.", "height_over_the_boundary_A": [-30, -26, -22, -18, -14, -10, -6, -2, 2, 6, 10, 14, 16], "eV": [0.0, 0.0, 0.0, 0.0, -0.01, -0.01, -0.02, -0.01, -0.04, 0.03, 0.02, 0.02, 0.02]}, "structures": {"about": "Cartesian positions in Å, both relaxed in r²SCAN. The doped one has the lowest site at the interface, and began from PET-MAD's relaxed structure. Atoms count from 1.", "cell": [[0.0, 6.7959, 0.0], [-11.7709, 0.0, 0.0], [0.0, 0.0, 61.7475]], "boundary_z": 38.76, "held_atoms": [1, 2, 3, 4, 13, 14, 15, 16, 25, 26, 27, 28, 37, 38, 39, 40, 41, 42, 176, 177, 178, 179, 180, 181, 182, 206, 207, 208, 209, 210, 211, 212], "clean": ["Si -7.854 4.576 8.062", "Ge -5.893 3.409 8.769", "Ge -5.893 1.084 8.037", "Si -7.854 6.786 8.863", "Si -7.854 0.024 11.219", "Ge -5.892 5.671 11.993", "Ge -5.892 3.356 11.210", "Si -7.854 2.242 12.037", "Si -7.854 2.278 14.404", "Ge -5.892 1.140 15.196", "Ge -5.892 5.618 14.432", "Si -7.854 4.494 15.240", "Si -3.931 4.576 8.062", "Ge -1.969 3.409 8.769", "Ge -1.969 1.083 8.037", "Si -3.931 6.786 8.863", "Si -3.931 0.023 11.219", "Ge -1.969 5.671 11.993", "Ge -1.969 3.355 11.210", "Si -3.930 2.242 12.037", "Si -3.930 2.278 14.404", "Ge -1.968 1.140 15.195", "Ge -1.968 5.618 14.432", "Si -3.930 4.493 15.240", "Si -0.007 4.576 8.062", "Ge -9.816 3.409 8.769", "Ge -9.816 1.084 8.037", "Si -0.007 6.786 8.863", "Si -0.007 0.023 11.219", "Ge -9.816 5.671 11.993", "Ge -9.816 3.356 11.210", "Si -0.007 2.242 12.037", "Si -0.007 2.278 14.404", "Ge -9.816 1.140 15.196", "Ge -9.816 5.619 14.432", "Si -0.007 4.494 15.240", "H -7.854 4.641 6.569", "H -5.893 1.019 6.500", "H -3.931 4.641 6.569", "H -1.969 1.018 6.500", "H -0.007 4.641 6.569", "H -9.816 1.019 6.500", "Si -7.854 4.532 17.609", "Ge -5.892 3.398 18.405", "Ge -5.892 1.085 17.635", "Si -7.854 6.752 18.439", "Si -7.854 -0.005 20.809", "Ge -5.891 5.659 21.606", "Ge -5.892 3.343 20.844", "Si -7.854 2.213 21.645", "Si -7.854 2.254 24.016", "Ge -5.893 1.121 24.814", "Ge -5.891 5.604 24.044", "Si -7.854 4.477 24.842", "Si -7.853 4.523 27.211", "Ge -5.899 3.386 28.009", "Ge -5.894 1.068 27.252", "Si -7.849 6.736 28.068", "Si -7.845 -0.014 30.446", "Ge -5.898 5.631 31.263", "Ge -5.906 3.335 30.444", "Si -7.850 2.208 31.285", "Si -3.930 4.532 17.609", "Ge -1.968 3.398 18.405", "Ge -1.968 1.084 17.634", "Si -3.930 6.751 18.438", "Si -3.929 -0.006 20.808", "Ge -1.968 5.657 21.607", "Ge -1.968 3.342 20.843", "Si -3.930 2.211 21.644", "Si -3.929 2.250 24.014", "Ge -1.968 1.116 24.816", "Ge -1.967 5.600 24.045", "Si -3.930 4.470 24.843", "Si -3.931 4.507 27.212", "Ge -1.967 3.374 28.006", "Ge -1.969 1.056 27.255", "Si -3.938 6.723 28.051", "Si -3.944 6.757 30.421", "Ge -1.980 5.621 31.206", "Ge -1.966 3.311 30.440", "Si -3.949 2.193 31.212", "Si -0.006 4.532 17.608", "Ge -9.816 3.399 18.405", "Ge -9.816 1.085 17.635", "Si -0.007 6.751 18.438", "Si -0.007 -0.006 20.808", "Ge -9.816 5.660 21.607", "Ge -9.816 3.343 20.844", "Si -0.006 2.211 21.646", "Si -0.006 2.249 24.017", "Ge -9.814 1.121 24.821", "Ge -9.816 5.605 24.045", "Si -0.004 4.470 24.844", "Si -0.003 4.507 27.214", "Ge -9.806 3.387 28.016", "Ge -9.813 1.067 27.263", "Si -0.004 6.722 28.055", "Si -0.003 6.757 30.427", "Ge -9.801 5.650 31.246", "Ge -9.798 3.339 30.454", "Si -11.755 2.190 31.221", "Si -7.850 2.257 33.671", "Ge -5.890 1.097 34.445", "Ge -5.905 5.563 33.723", "Si -7.873 4.464 34.576", "Si -7.914 4.539 36.992", "Ge -5.956 3.350 37.745", "Ge -5.921 1.030 36.895", "Si -7.843 6.758 37.891", "Si -3.959 2.225 33.565", "Ge -1.970 1.114 34.252", "Ge -1.990 5.553 33.642", "Si -3.939 4.395 34.492", "Si -3.932 4.398 36.889", "Ge -1.902 3.322 37.628", "Ge -1.961 1.072 36.637", "Si -3.877 6.669 37.469", "Si -11.741 2.234 33.576", "Ge -9.799 1.128 34.488", "Ge -9.799 5.607 33.693", "Si -0.001 4.449 34.399", "Si -0.008 4.486 36.742", "Ge -9.905 3.436 37.810", "Ge -9.781 1.110 36.959", "Si -0.038 6.722 37.483", "Pt -7.755 0.448 40.244", "Pt -10.556 3.574 40.267", "Si -6.250 2.445 39.964", "Si -9.883 1.358 40.743", "Si -0.754 0.326 39.660", "Pt -11.280 6.346 41.619", "Pt -8.204 2.859 41.761", "Pt -7.699 5.222 43.199", "Pt -10.613 1.952 43.205", "Si -7.028 1.000 42.718", "Si -9.966 6.095 43.669", "Si -0.170 3.830 42.171", "Si -9.011 5.330 40.990", "Si -8.962 3.426 44.146", "Si -1.027 2.683 39.804", "Si -4.226 1.508 40.842", "Si -3.055 6.623 39.643", "Pt -5.420 6.186 41.921", "Pt -2.454 2.870 41.784", "Pt -1.792 5.309 43.193", "Pt -4.739 1.972 43.246", "Si -1.153 0.999 42.650", "Si -4.054 6.104 43.799", "Si -5.930 3.814 42.037", "Si -3.398 5.009 41.252", "Si -3.075 3.454 44.205", "Pt -11.274 4.296 44.752", "Pt -8.361 0.800 44.724", "Pt -7.684 3.235 46.229", "Pt -10.638 6.717 46.215", "Si -7.031 5.805 45.659", "Si -9.972 4.111 46.779", "Si -0.159 1.723 45.207", "Pt -11.282 2.304 47.784", "Pt -8.352 5.669 47.686", "Pt -7.688 1.251 49.242", "Pt -10.631 4.773 49.236", "Si -7.029 3.868 48.692", "Si -9.972 2.131 49.801", "Si -0.178 6.551 48.251", "Si -9.008 1.433 47.203", "Pt -11.297 0.341 50.817", "Pt -8.349 3.678 50.706", "Pt -7.732 6.082 52.184", "Pt -10.649 2.753 52.195", "Si -7.046 1.884 51.743", "Si -10.035 0.145 52.968", "Si -0.156 4.613 51.324", "Si -9.042 6.282 50.208", "Pt -11.305 5.133 53.736", "Pt -8.362 1.652 53.694", "Pt -7.699 4.046 55.206", "Pt -10.642 0.730 55.248", "Si -7.050 6.643 54.684", "Si -0.183 2.535 54.258", "Si -9.011 4.249 53.172", "Pt -5.366 4.285 44.810", "Pt -2.452 0.822 44.763", "Pt -1.763 3.233 46.230", "Pt -4.768 6.756 46.216", "Si -1.122 5.810 45.688", "Si -4.068 4.094 46.810", "Si -6.085 1.747 45.236", "Pt -5.401 2.305 47.809", "Pt -2.479 5.678 47.696", "Pt -1.798 1.253 49.238", "Pt -4.749 4.767 49.237", "Si -1.133 3.873 48.690", "Si -4.081 2.125 49.811", "Si -6.065 6.549 48.261", "Si -3.110 1.440 47.202", "Pt -5.411 0.345 50.816", "Pt -2.456 3.672 50.703", "Pt -1.849 6.078 52.180", "Pt -4.766 2.759 52.197", "Si -1.157 1.880 51.747", "Si -4.148 0.144 52.966", "Si -6.045 4.616 51.324", "Si -3.156 6.281 50.203", "Pt -5.419 5.133 53.736", "Pt -2.477 1.652 53.694", "Pt -1.814 4.046 55.206", "Pt -4.756 0.730 55.248", "Si -1.165 6.643 54.684", "Si -6.068 2.535 54.258", "Si -3.125 4.249 53.172"], "doped": ["Si -7.854 4.576 8.225", "Ge -5.893 3.409 8.932", "Ge -5.892 1.084 8.201", "Si -7.854 6.786 9.026", "Si -7.840 0.010 11.382", "Ge -5.877 5.656 12.156", "Ge -5.878 3.342 11.373", "Si -7.838 2.227 12.200", "Si -7.826 2.251 14.567", "Ge -5.863 1.112 15.359", "Ge -5.864 5.592 14.595", "Si -7.824 4.466 15.403", "Si -3.931 4.576 8.225", "Ge -1.969 3.409 8.932", "Ge -1.969 1.083 8.201", "Si -3.931 6.786 9.026", "Si -3.917 0.010 11.382", "Ge -1.953 5.655 12.156", "Ge -1.954 3.342 11.373", "Si -3.914 2.227 12.200", "Si -3.903 2.251 14.567", "Ge -1.939 1.112 15.358", "Ge -1.940 5.592 14.594", "Si -3.900 4.466 15.402", "Si -0.007 4.576 8.225", "Ge -9.816 3.409 8.932", "Ge -9.816 1.084 8.201", "Si -0.007 6.786 9.026", "Si 0.007 0.010 11.382", "Ge -9.800 5.656 12.156", "Ge -9.801 3.342 11.373", "Si 0.010 2.227 12.200", "Si 0.021 2.251 14.567", "Ge -9.787 1.112 15.359", "Ge -9.787 5.592 14.595", "Si 0.023 4.466 15.402", "H -7.854 4.641 6.732", "H -5.893 1.019 6.663", "H -3.931 4.641 6.732", "H -1.969 1.018 6.663", "H -0.007 4.641 6.732", "H -9.816 1.019 6.663", "Si -7.813 4.493 17.771", "Ge -5.849 3.358 18.567", "Ge -5.850 1.045 17.798", "Si -7.810 6.711 18.602", "Si -7.799 -0.057 20.972", "Ge -5.835 5.605 21.769", "Ge -5.836 3.291 21.005", "Si -7.797 2.160 21.807", "Si -7.786 2.190 24.177", "Ge -5.822 1.057 24.973", "Ge -5.822 5.539 24.207", "Si -7.782 4.409 25.008", "Si -7.770 4.442 27.378", "Ge -5.815 3.306 28.178", "Ge -5.811 0.993 27.410", "Si -7.761 6.658 28.224", "Si -7.745 -0.103 30.601", "Ge -5.799 5.545 31.424", "Ge -5.807 3.245 30.616", "Si -7.730 2.101 31.479", "Si -3.889 4.493 17.771", "Ge -1.925 3.357 18.566", "Ge -1.926 1.045 17.797", "Si -3.886 6.710 18.602", "Si -3.874 -0.059 20.972", "Ge -1.910 5.601 21.771", "Ge -1.912 3.289 21.004", "Si -3.872 2.158 21.805", "Si -3.861 2.186 24.175", "Ge -1.899 1.048 24.973", "Ge -1.897 5.531 24.209", "Si -3.860 4.404 25.008", "Si -3.850 4.432 27.379", "Ge -1.886 3.290 28.165", "Ge -1.888 0.976 27.409", "Si -3.855 6.650 28.213", "Si -3.853 6.678 30.584", "Ge -1.891 5.526 31.345", "Ge -1.873 3.213 30.598", "Si -3.853 2.109 31.400", "Si 0.035 4.493 17.770", "Ge -9.773 3.358 18.567", "Ge -9.774 1.045 17.798", "Si 0.037 6.710 18.601", "Si 0.048 -0.059 20.971", "Ge -9.759 5.605 21.770", "Ge -9.760 3.291 21.005", "Si 0.052 2.157 21.806", "Si 0.063 2.182 24.177", "Ge -9.743 1.053 24.980", "Ge -9.746 5.538 24.208", "Si 0.069 4.399 25.010", "Si 0.083 4.422 27.381", "Ge -9.716 3.299 28.190", "Ge -9.729 0.986 27.421", "Si 0.078 6.639 28.206", "Si 0.089 6.661 30.572", "Ge -9.703 5.556 31.378", "Ge -9.690 3.232 30.633", "Si -11.662 2.088 31.375", "Si -7.706 2.126 33.881", "Ge -5.723 0.964 34.713", "Ge -5.795 5.471 33.882", "Si -7.770 4.360 34.701", "Si -7.810 4.429 37.094", "Ge -5.859 3.230 37.824", "Ge -5.606 0.831 37.218", "Si -7.681 6.637 38.007", "Si -3.853 2.138 33.765", "Ge -1.877 0.986 34.402", "Ge -1.894 5.441 33.773", "Si -3.837 4.328 34.681", "Si -3.809 4.313 37.093", "Ge -1.787 3.193 37.675", "Ge -1.792 0.927 36.779", "Si -3.444 6.466 37.991", "Si -11.642 2.114 33.727", "Ge -9.693 1.012 34.627", "Ge -9.692 5.500 33.813", "Si 0.105 4.341 34.500", "Si 0.103 4.371 36.826", "Ge -9.805 3.312 37.886", "Ge -9.630 0.980 37.088", "Si 0.116 6.579 37.619", "Pt -7.758 0.397 40.328", "Pt -10.572 3.459 40.301", "Si -6.352 2.439 40.012", "Si -9.905 1.274 40.800", "Si -0.925 0.107 39.695", "Pt -11.345 6.296 41.611", "Pt -8.226 2.804 41.820", "Pt -7.663 5.299 43.037", "Pt -10.646 1.931 43.270", "Si -6.988 0.954 42.763", "Si -9.953 6.138 43.643", "Si -0.198 3.777 42.189", "Si -9.092 5.289 40.973", "Si -8.961 3.501 44.093", "Si -1.024 2.509 39.823", "Si -4.383 1.577 40.974", "N -2.591 6.192 39.590", "Pt -5.283 6.164 41.733", "Pt -2.492 2.872 41.686", "Pt -1.828 5.343 43.062", "Pt -4.740 2.011 43.347", "Si -1.201 1.022 42.662", "Si -4.060 6.167 43.728", "Si -5.937 3.774 42.045", "Si -3.220 5.252 40.968", "Si -3.091 3.542 44.148", "Pt -11.282 4.376 44.676", "Pt -8.369 0.770 44.784", "Pt -7.704 3.324 46.163", "Pt -10.651 6.694 46.286", "Si -7.052 5.823 45.711", "Si -9.992 4.165 46.739", "Si -0.193 1.713 45.246", "Pt -11.300 2.359 47.708", "Pt -8.365 5.661 47.759", "Pt -7.698 1.319 49.178", "Pt -10.636 4.757 49.287", "Si -7.037 3.875 48.718", "Si -9.994 2.173 49.764", "Si -0.192 6.546 48.294", "Si -9.021 1.490 47.157", "Pt -11.310 0.379 50.771", "Pt -8.349 3.663 50.740", "Pt -7.740 6.097 52.167", "Pt -10.655 2.745 52.207", "Si -7.050 1.875 51.744", "Si -10.047 0.156 52.958", "Si -0.164 4.617 51.346", "Si -9.044 6.327 50.193", "Pt -11.305 5.133 53.736", "Pt -8.362 1.652 53.694", "Pt -7.699 4.046 55.206", "Pt -10.642 0.730 55.248", "Si -7.050 6.643 54.684", "Si -0.183 2.535 54.258", "Si -9.011 4.249 53.172", "Pt -5.385 4.409 44.763", "Pt -2.479 0.813 44.807", "Pt -1.776 3.317 46.156", "Pt -4.776 6.746 46.300", "Si -1.141 5.828 45.700", "Si -4.082 4.160 46.763", "Si -6.110 1.754 45.284", "Pt -5.417 2.380 47.735", "Pt -2.481 5.663 47.750", "Pt -1.812 1.307 49.176", "Pt -4.757 4.756 49.288", "Si -1.137 3.875 48.710", "Si -4.101 2.167 49.775", "Si -6.081 6.553 48.306", "Si -3.124 1.505 47.163", "Pt -5.427 0.381 50.761", "Pt -2.460 3.661 50.735", "Pt -1.857 6.097 52.163", "Pt -4.772 2.748 52.208", "Si -1.163 1.877 51.747", "Si -4.161 0.156 52.955", "Si -6.052 4.618 51.349", "Si -3.157 6.317 50.187", "Pt -5.419 5.133 53.736", "Pt -2.477 1.652 53.694", "Pt -1.814 4.046 55.206", "Pt -4.756 0.730 55.248", "Si -1.165 6.643 54.684", "Si -6.068 2.535 54.258", "Si -3.125 4.249 53.172"]}, "notes_on_the_results": {"warnings": ["At the interface r²SCAN puts N 0.97 eV lower as an interstitial, so the main values aren't those of its lowest site.", "In r²SCAN the Fermi level of the clean and doped cells lies at or past a band edge of Si₀.₅Ge₀.₅. Carriers then limit the shift, which depends on the method's gap and the slab's thickness.", "In HSE06 the Fermi level of the clean and doped cells lies at or past a band edge of Si₀.₅Ge₀.₅. Carriers then limit the shift, which depends on the method's gap and the slab's thickness.", "In r²SCAN a site about halfway to the interior of Si₀.₅Ge₀.₅ differs from the like site there by −0.14 eV, so that reference depends on its depth or its neighbours.", "Inside Si₀.₅Ge₀.₅, r²SCAN puts N 0.56 eV lower as an interstitial, so the main value from there isn't counted from its lowest site.", "Inside PtSi, r²SCAN puts N 3.16 eV lower in place of Pt, so the main value from there isn't counted from its lowest site."]}, "run_times": ["r²SCAN relaxation in our DFT code, 50 runs (212 to 213 atoms): 460 to 1,183 s each on 16 vCPUs (AMD EPYC, Intel Xeon).", "search of the dopant's sites with the learned potential PET-MAD (212 atoms): 1,912 s on 16 vCPUs (AMD EPYC).", "r²SCAN single point in our DFT code, 16 runs (2 to 213 atoms): 5 to 363 s each on 16 vCPUs (AMD EPYC).", "r²SCAN single point in our DFT code, 16 runs (212 to 213 atoms): 380 to 806 s each on 32 vCPUs (AMD EPYC, Intel Xeon).", "run in our DFT code that needed a larger machine, 4 runs (212 to 213 atoms): 663 to 1,200 s each on 16 vCPUs (AMD EPYC).", "r²SCAN relaxation in our DFT code, 3 runs (212 to 213 atoms): 663 to 1,059 s each on 32 vCPUs (AMD EPYC).", "run in our DFT code that needed a larger machine, 3 runs (212 to 213 atoms): 818 to 1,213 s each on 60 vCPUs (AMD EPYC, Intel Xeon).", "r²SCAN single point in our DFT code, 3 runs (212 to 213 atoms): 736 to 1,326 s each on 60 vCPUs (AMD EPYC, Intel Xeon).", "HSE06 single point in our DFT code, 11 runs (212 to 213 atoms): 141 to 489 s each on 32 vCPUs (AMD EPYC).", "HSE06 single point in our DFT code, 2 runs (2 atoms): 6 to 7 s each on 16 vCPUs (AMD EPYC).", "run in our DFT code that needed a larger machine (212 atoms): 548 s on 32 vCPUs (AMD EPYC).", "HSE06 single point in our DFT code, 2 runs (212 atoms): 753 to 864 s each on 60 vCPUs (AMD EPYC, Intel Xeon).", "r²SCAN band edges of a bulk crystal in our DFT code, 2 runs (4 atoms): 8 to 9 s each on 16 vCPUs (AMD EPYC).", "HSE06 band edges of a bulk crystal in our DFT code (4 atoms): 20 s on 16 vCPUs (AMD EPYC)."]}